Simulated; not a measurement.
{"formula": "AgAuZn2", "space_group": "P4/mmm", "property": "Bader charges", "method": {"name": "r²SCAN, with Bader's analysis of the density", "program": "our DFT code", "known_error": "In our tests on over 100 crystals, our DFT code's and VASP's mean charges of an element differed by 0.01 e in the median, and by about 0.3 e at most, in perchlorates, where our DFT code's match a calculation with all the electrons."}, "notes": ["A Bader charge is not an oxidation state: in a salt it's usually smaller, and in an alloy it also counts how the atoms share the space.", "Our own script averages the atoms' charges, and gives any maximum of the density on a bond between two like atoms of a non-metal or metalloid to those atoms.", "Electrons between the atoms, as in an electride, count as an atom's unless the density has a maximum there.", "The values leave out spin–orbit coupling."], "structure": {"cell": {"a": 4.288, "c": 3.382}, "sites": [["Ag", "1a", 0, 0, 0], ["Au", "1c", 0.5, 0.5, 0], ["Zn", "2e", 0, 0.5, 0.5]], "relaxed_in": "r²SCAN", "starting_structure": "a calculated one from the Open Quantum Materials Database"}, "values": {"mean_charges_e": {"Ag": -0.2, "Au": -0.73, "Zn": 0.47}, "mean_basin_volumes_Å3": {"Ag": 17.2, "Au": 20.6, "Zn": 12.2}}, "ground_state": {"method": "r²SCAN", "program": "our DFT code", "energy_above_hull_meV_per_atom": 19, "magnetic_order": "none"}, "notes_on_the_results": {"notes": ["The remaining notes are on the crystal's structure and ground state.", "The crystal lies 19 meV per atom above another structure of this formula, a measured one (COD 2310025) in space group Fm-3m."]}, "run_times": {"this_property": ["Our DFT code, r²SCAN single point with Bader charges (4 atoms, 3,380 k-points): 22 s on 4 vCPUs (Intel Xeon)."]}}